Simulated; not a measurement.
{"formula": "Ba8SbP4", "space_group": "F-43m", "property": "Mössbauer parameters", "of": {"nucleus": "121Sb"}, "method": {"name": "r²SCAN+rVV10", "program": "dft", "known_error": "In our tests its isomer shifts missed 16 measured ones by 0.5 mm/s on average, and its quadrupole couplings missed 83 measured ones of various elements, three of them Sb's, by 10% in the median."}, "notes": ["The parameters are for atoms at rest. Velocities are for the γ ray of 37.13 keV.", "The hyperfine field rests on the calculated magnetic order, leaves out its orbital and dipolar parts, and isn't given as a value. At Sb in Pd₂MnSb it was 15% too large (Phys. Rev. C 13, OSTI 7362589).", "The isomer shift is against InSb, from the density at the nucleus by a straight line that is fitted to the measured shifts of 16 sites. In our tests that line put InSb itself at +0.47 mm/s, and not at zero. How well it ranks similar crystals hasn't been tested.", "The values leave out spin–orbit coupling.", "The remaining notes are on the crystal's structure and ground state.", "r²SCAN+rVV10 can choose the wrong magnetic order, or give one to a crystal that really has none."], "caution": "The crystal's structure or ground state is in some doubt; see the notes after the results.", "values": {"sites": {"Sb": {"isomer_shift_mm_per_s": 0.3, "quadrupole_coupling_mm_per_s": 0, "contact_hyperfine_field_T": null}}}, "structure": {"cell": {"a": 13.528}, "sites": [["Ba", "16e", 0.1414, 0.1414, 0.1414], ["Ba", "16e", 0.6117, 0.6117, 0.6117], ["Sb", "4a", 0, 0, 0], ["P", "16e", 0.3784, 0.3784, 0.3784]], "relaxed_in": "r²SCAN+rVV10", "starting_structure": "a calculated one from the Alexandria database"}, "ground_state": {"method": "r²SCAN+rVV10", "program": "dft", "energy_above_hull_meV_per_atom": 134, "magnetic_order": "ferromagnetic", "kind_of_order_is_decided_in_this_method": false}, "notes_on_the_results": {"notes": ["At Sb the calculation gives a contact hyperfine field of +4.1 T, counted as positive along the crystal's net spin moment.", "By Löwdin's projections, Sb's valence shell holds 1.58 s and 4.05 p electrons. These counts move charge from anions to cations, so they compare only between sites with like neighbours, and to about 0.03 electron. In a few test crystals an s electron was worth about −19 mm/s of shift, and a p electron +1.", "The remaining notes are on the crystal's structure and ground state.", "The magnetic order is undecided, since a rougher run with opposed spins, which are slight within the atomic spheres, ended near or below parallel spins and wasn't followed up.", "In r²SCAN+rVV10, a gap as narrow as this crystal's is often half the real one, or less."]}, "run_times": {"this_property": ["r²SCAN+rVV10 single point with electric field gradients (13 atoms, 4×4×4 k-mesh, spin-polarised): 2.7 min on 4 vCPUs (Intel Xeon).", "r²SCAN+rVV10 single point (13 atoms, 4×4×4 k-mesh, spin-polarised): 3.2 min on 4 vCPUs (Intel Xeon).", "Together these used 24 vCPU-minutes."]}}